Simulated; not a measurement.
{"formula": "Bi2CoFeO6", "space_group": "P4mm", "property": "band gap", "method": {"name": "HSE06, without phonons or spin–orbit coupling, but for the values that name the coupling", "program": "dft", "known_error": "In our tests on 44 magnetic insulators of 3d metals, HSE06 missed the measured gap, mostly an edge of absorption, by 0.7 eV on average, and was usually too wide."}, "notes": ["Whether the gap is direct is judged in the zone of the magnetic cell, which is twice as large as the crystal's primitive cell and folds its bands.", "Excitations within a partly filled d shell can absorb light far below this gap.", "That is with the moments along c, and is only an estimate, since a magnet's band edges may be other states in the two methods.", "The remaining notes are on the crystal's structure and ground state.", "r²SCAN+U can choose the wrong magnetic order, or give one to a crystal that really has none."], "values": {"band_gap_eV": 2.64, "gap_type": "indirect", "least_direct_gap_eV": 3.12, "band_gap_with_spin_orbit_eV": 2.39, "sizes_of_the_largest_moments_within_atomic_spheres_μB": {"Fe": 3.74, "Co": 2.83, "O": 0.34}}, "structure": {"cell": {"a": 3.721, "c": 9.536}, "sites": [["Bi", "1a", 0, 0, 0], ["Bi", "1a", 0, 0, 0.4936], ["Co", "1b", 0.5, 0.5, 0.2123], ["Fe", "1b", 0.5, 0.5, 0.7105], ["O", "1b", 0.5, 0.5, 0.3971], ["O", "1b", 0.5, 0.5, 0.9004], ["O", "2c", 0.5, 0, 0.1383], ["O", "2c", 0.5, 0, 0.6327]], "relaxed_in": "r²SCAN+U (U = 2.3 eV on Co and 2.5 eV on Fe)", "starting_structure": "a calculated one from the Materials Project"}, "ground_state": {"method": "r²SCAN+U", "program": "dft", "energy_above_hull_meV_per_atom": 34, "band_gap_eV": 1.89, "band_gap_with_spin_orbit_eV": 1.64, "magnetic_order": "antiferromagnetic"}, "notes_on_the_results": {"notes": ["The gap with spin–orbit coupling is HSE06's, less the 0.25 eV that the coupling takes from the gap in r²SCAN+U on this structure."]}, "run_times": {"this_property": ["HSE06 single point with band energies (20 atoms, 32 k-points, bands at 1 k-point, spin-polarised): 55 s on 16 vCPUs (AMD EPYC)."]}}